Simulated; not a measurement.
{"formula": "Ga4Al2Sn", "space_group": "P-1", "property": "Mössbauer parameters", "of": {"nucleus": "119Sn"}, "method": {"name": "r²SCAN", "program": "our DFT code", "known_error": "In our tests its isomer shifts missed 27 measured ones by 0.12 mm/s on average, and its splittings were typically a quarter off, and too large for tin(II)."}, "notes": ["The parameters are for atoms at rest. Velocities are for the γ ray of 23.87 keV. The splitting has the sign of eQVzz, for the excited level's tabulated quadrupole moment Q of −132 mb (Stone, IAEA, INDC(NDS)-0833, 2021).", "The isomer shift is against CaSnO₃ or SnO₂, from the density at the nucleus by a straight line that is fitted to the measured shifts of 27 sites. How well it ranks similar crystals hasn't been tested.", "Spin–orbit coupling is left out, which can move the gradients at and beside Sn. In our tests it moved some heavy elements' by next to nothing, and Bi's in Bi₂Se₃ by over half.", "The remaining notes are on the crystal's structure and ground state.", "r²SCAN puts grey tin, the reference for Sn, about 0.1 eV per atom too far below white tin, the metal (against the real difference in Mehl et al., arXiv:2010.07168). So a metal's formation energy can be about 0.1 eV too high for each Sn atom, as our fit to measured intermetallics also finds, with a wide scatter. That changes its energy above the hull only where elemental Sn is a competing phase."], "structure": {"cell": {"a": 5.372, "b": 5.469, "c": 5.581, "alpha": 68.08, "beta": 65.94, "gamma": 65.55}, "sites": [["Ga", "2i", 0.2862, 1.0014, 0.4172], ["Ga", "2i", 0.2971, 0.4098, 0.9899], ["Al", "2i", 0.2576, 0.4919, 0.4889], ["Sn", "1a", 0, 0, 0]], "relaxed_in": "r²SCAN", "starting_structure": "a calculated one from the Alexandria database"}, "values": {"sites": {"Sn": {"isomer_shift_mm_per_s": 2.82, "quadrupole_splitting_mm_per_s": -0.89, "Vzz_1e21_V_per_m2": 10.2, "asymmetry": 0.54, "Vzz_axis": "at 86° to its shortest bond (to Ga)"}}}, "ground_state": {"method": "r²SCAN", "program": "our DFT code", "energy_above_hull_meV_per_atom": 145, "magnetic_order": "none"}, "repeats": [{"of": "a Mössbauer calculation", "report": ["Mössbauer parameters of ¹¹⁹Sn, by VASP in r²SCAN, for the crystal at rest and without moments. Every atom is held where it was in our DFT code's calculation of the quadrupole splitting.", "Sn: quadrupole splitting −0.87 mm/s, from Vzz = +9.96 at 86° to its shortest bond (to Ga) and η = 0.56.", "Vzz is in 10²¹ V/m², and the splitting is for Q = −132 mb.", "Spin–orbit coupling is left out, which can move the gradients at and beside Sn.", "By ABINIT in r²SCAN, with every atom held where it was in our DFT code's calculation, the isomer shift of ¹¹⁹Sn is +2.84 mm/s at Sn. ABINIT freezes the core electrons, so it has a straight-line calibration of its own, which misses 27 measured sites by 0.12 mm/s on average.", "ABINIT's shift is for our DFT code's structure, and comes from a line of its own, fitted to nearly the same measured crystals. The number of sites follows from the structure, which the repeat holds, so it isn't checked."]}], "notes_on_the_results": {"notes": ["By Löwdin's projections, Sn's valence shell holds 1.53 s and 2.08 p electrons, of which the p orbital along the axis of Vzz holds 0.63 electrons, and the two across it 0.73 each on average. These counts move charge from anions to cations, so they compare only between sites with like neighbours, and to about 0.03 electron. In our tests an imbalance of under 0.2 electron followed the gradient poorly. In a few test crystals an s electron was worth about +3.6 mm/s of shift, and a p electron −0.4."]}, "run_times": {"this_property": ["Our DFT code, r²SCAN single point with electric field gradients, 2 runs (7 atoms): 24 s (1,452 k-points) and 42 s (3,120 k-points) on 16 vCPUs (AMD EPYC).", "Our DFT code, r²SCAN single point (7 atoms, 704 k-points): 18 s on 16 vCPUs (AMD EPYC).", "Together these used 22 vCPU-minutes."]}}